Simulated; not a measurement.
{"formula": "Rb2LiRhH6", "space_group": "P-3m1", "property": "Bader charges", "method": {"name": "r²SCAN, with Bader's analysis of the density", "program": "our DFT code", "known_error": "In our tests on over 100 crystals, our DFT code's and VASP's mean charges of an element differed by 0.01 e in the median, and by about 0.3 e at most, in perchlorates, where our DFT code's match a calculation with all the electrons."}, "notes": ["A Bader charge is not an oxidation state: in a salt it's usually smaller, and in an alloy it also counts how the atoms share the space.", "Our own script averages the atoms' charges, and gives any maximum of the density on a bond between two like atoms of a non-metal or metalloid to those atoms.", "The remaining notes are on the crystal's structure and ground state.", "The gap in r²SCAN is typically 20 to 30% too narrow, by our tests."], "values": {"mean_charges_e": {"Rb": 0.82, "Li": 0.87, "Rh": 0.09, "H": -0.43}, "mean_basin_volumes_Å3": {"Rb": 29.7, "Li": 3.5, "Rh": 18.0, "H": 11.7}}, "structure": {"cell": {"a": 5.965, "c": 4.9}, "sites": [["Rb", "2d", "1/3", "2/3", 0.2599], ["Li", "1a", 0, 0, 0], ["Rh", "1b", 0, 0, 0.5], ["H", "6i", 0.1315, 0.8685, 0.6986]], "relaxed_in": "r²SCAN", "starting_structure": "a calculated one, made by putting other elements into a structure from the Materials Project or the Crystallography Open Database and relaxing it with the learned potential PET-OMat"}, "ground_state": {"method": "r²SCAN", "program": "our DFT code", "energy_above_hull_meV_per_atom": 0, "magnetic_order": "none"}, "run_times": {"this_property": ["Our DFT code, r²SCAN single point with Bader charges (10 atoms, 384 k-points): 17 s on 4 vCPUs (Intel Xeon)."]}}